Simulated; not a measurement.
{"formula": "HgI2", "space_group": "P4_2/nmc", "property": "Bader charges", "method": {"name": "r²SCAN+rVV10, with Bader's analysis of the density", "program": "our DFT code", "known_error": "In our tests on over 100 crystals, our DFT code's and VASP's mean charges of an element differed by 0.01 e in the median, and by about 0.3 e at most, in perchlorates, where our DFT code's match a calculation with all the electrons."}, "notes": ["A Bader charge is not an oxidation state: in a salt it's usually smaller, and in an alloy it also counts how the atoms share the space.", "Our own script averages the atoms' charges, and gives any maximum of the density on a bond between two like atoms of a non-metal or metalloid to those atoms.", "The values leave out spin–orbit coupling.", "The remaining notes are on the crystal's structure and ground state.", "The gap of a halide in r²SCAN+rVV10 is typically 25 to 35% too narrow, by our tests.", "With spin–orbit coupling a gap in r²SCAN+rVV10 is usually too narrow, so it needn't be nearer the real one than the gap without."], "values": {"mean_charges_e": {"Hg": 0.44, "I": -0.22}, "mean_basin_volumes_Å3": {"Hg": 28.0, "I": 46.3}}, "structure": {"origin_choice": 2, "cell": {"a": 4.4, "c": 12.466}, "sites": [["Hg", "2a", 0.75, 0.25, 0.75], ["I", "4d", 0.25, 0.25, 0.1085]], "relaxed_in": "r²SCAN+rVV10", "starting_structure": "a measured one from the Crystallography Open Database"}, "ground_state": {"method": "r²SCAN+rVV10", "program": "our DFT code", "energy_above_hull_meV_per_atom": 0, "magnetic_order": "none"}, "run_times": {"this_property": ["Our DFT code, r²SCAN+rVV10 single point with Bader charges (6 atoms, 144 k-points): 17 s on 4 vCPUs (AMD EPYC)."]}}